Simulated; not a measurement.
{"formula": "MnAs2O6", "space_group": "P-31m", "property": "band gap and magnetic moments under pressure", "method": {"name": "r²SCAN+U (U = 1.7 eV on Mn), from cells of slightly less and more volume with the shape and atoms relaxed, at 0 K", "program": "dft", "known_error": "In our tests of r²SCAN on nine mostly stiff crystals without moments, the gap's dE/d ln V was on average 1.0 eV from the measured one and its dE/dP 7 meV per GPa, though a soft crystal's error per GPa can be many times that, and those tests say nothing of a magnet's slopes."}, "notes": ["The remaining notes are on the crystal's structure and ground state.", "In our tests on oxides of divalent Mn or Ni, the gap in r²SCAN with a U was mostly too narrow, by up to 1.8 eV.", "r²SCAN+U can choose the wrong magnetic order, or give one to a crystal that really has none."], "values": {"gap_slope_with_pressure_meV_per_GPa": -8.5, "gap_slope_with_log_volume_eV": 1.19, "least_direct_gap_slope_with_log_volume_eV": 1.23, "log_moment_slope_with_log_volume": 0.05, "hydrostatic_bulk_modulus_GPa": 141}, "structure": {"cell": {"a": 4.811, "c": 4.711}, "sites": [["Mn", "1a", 0, 0, 0], ["As", "2d", "1/3", "2/3", 0.5], ["O", "6k", 0.369, 0, 0.284]], "relaxed_in": "r²SCAN+U (U = 1.7 eV on Mn)", "starting_structure": "a calculated one from the Materials Project"}, "ground_state": {"method": "r²SCAN+U", "program": "dft", "energy_above_hull_meV_per_atom": 0, "band_gap_eV": 2.66, "magnetic_order": "antiferromagnetic"}, "notes_on_the_results": {"notes": ["With 2% less and more volume (steps of 0.02 in ln V), and the shape and atoms relaxed, in the same magnetic order, the pressure changes by +2.96 and −2.67 GPa, which is a bulk modulus of 141 GPa. Each 1% of volume changes a by 0.19% and c by 0.62%.", "The r²SCAN+U gap changes by −24 meV when squeezed and by +24 meV when stretched, so dE/d ln V is 1.19 eV and dE/dP is −8.5 meV per GPa.", "The least direct gap changes by −25 meV when squeezed and by +24 meV when stretched, so its dE/d ln V is 1.23 eV and its dE/dP is −8.7 meV per GPa.", "The integral of the spin density's size, which is 0.55 μB per atom, changes by −0.11% when squeezed and by +0.11% when stretched, so d ln m/d ln V is 0.05."]}, "run_times": {"this_property": ["r²SCAN+U relaxation in a fixed cell, 7 runs (36 atoms, 128 k-points, spin-polarised): from 42 s (2 steps) to 72 s (5 steps) on 16 vCPUs (AMD EPYC), summing to 6.7 min.", "r²SCAN+U single point with band energies, 3 runs (36 atoms, 128 k-points, spin-polarised): from 38 s (bands at 39 k-points) to 48 s (bands at 58 k-points) on 16 vCPUs (AMD EPYC), summing to 2.2 min.", "Together these used 2.4 vCPU-hours."]}}